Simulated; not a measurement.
{"formula": "SrCa2Pt9", "space_group": "R-3m", "property": "relaxed structure and formation energy", "method": {"name": "r²SCAN", "program": "our DFT code", "known_error": "On alloys and other crystals with few anions or none in our tests, it missed measured formation enthalpies by 0.05 eV per atom and volumes by 1.5% on average. Its competing phases and elements may have used any of our builds. Put on one zero, their energies agreed within 0.13 meV per atom in nine of ten, but about one magnetic run in fifty ended in another state."}, "notes": ["A learned potential took the relaxation's first steps, and DFT finished it. No distortion of lower symmetry was looked for, except any that an order of spins or orbitals brings, so the crystal may be unstable against one.", "The values with spin–orbit coupling rest on a further run, with no atom moved. All the others leave it out. In our tests on six compounds, our DFT code and VASP differed by 0.01 eV per atom on average in the coupling's effect on the formation energy.", "The hull is built from a list of measured and predicted phases of these elements, in the same method. Most of those were relaxed by a learned potential and then loosely by DFT, which in a few left the potential's cell as it was.", "In our tests the cohesive energies of 22 transition metals missed by 0.4 eV per atom on average, and a compound carries its elements' errors in proportion.", "The states at the Fermi level are averaged over about 0.1 eV.", "A label such as Pt1 counts that element's sites, in the structure's order.", "The formation energy is relative to fcc Sr (ferromagnetic in r²SCAN, unlike the real metal; the moments lower that metal by about 8 meV per Sr atom), fcc Ca and fcc Pt.", "Our list of phases has no other structure of this formula, so none was compared."], "values": {"formation_energy_eV_per_atom": -0.827, "energy_above_hull_meV_per_atom": 0, "cohesive_energy_eV_per_atom": 5.58, "band_gap_eV": 0.0, "states_at_fermi_level_per_eV_per_atom": 0.5, "unenhanced_sommerfeld_coefficient_mJ_per_K2_per_mol_of_atoms": 1.17, "density_g_per_cm3": 14.29, "volume_Å3_per_atom": 18.62, "magnetic_order": "none", "formation_energy_with_spin_orbit_eV_per_atom": -0.798, "band_gap_with_spin_orbit_eV": 0.0, "states_at_fermi_level_with_spin_orbit_per_eV_per_atom": 0.52, "dimensions_of_bonding": 3, "is_polar": false, "nearest_neighbours_Å": {"Pt–Pt": 2.68, "Ca–Pt": 3.1, "Sr–Pt": 3.13}, "neighbours": {"Sr": "18 Pt (6 at 3.13 and 12 at 3.51 Å) and 2 Ca at 3.73 Å", "Ca": "12 Pt (6 at 3.10, 3 at 3.20 and 3 at 3.23 Å), 3 Ca at 3.40 Å and 1 Sr at 3.73 Å", "Pt1": "6 Pt at 2.68 Å and 6 Ca at 3.20 Å [icosahedron]", "Pt2": "9 Pt (3 at 2.69, 3 at 2.77 and 3 at 3.13 Å) and 3 Sr at 3.13 Å", "Pt3": "7 Pt at 2.68 to 2.77 Å, 3 Ca (2 at 3.10 and 1 at 3.23 Å) and 2 Sr at 3.51 Å [icosahedron]"}, "lowest_mixture_of_other_formulas": [{"formula": "CaPt2", "space_group": "Fd-3m", "share_of_atoms": 0.5, "formation_energy_eV_per_atom": -1.024, "structure_is_from": "the Materials Project"}, {"formula": "SrPt5", "space_group": "P6/mmm", "share_of_atoms": 0.5, "formation_energy_eV_per_atom": -0.601, "structure_is_from": "the Materials Project"}], "energy_above_that_mixture_meV_per_atom": -14}, "structure": {"cell": {"a": 5.416, "c": 26.389}, "sites": [["Sr", "3a", 0, 0, 0], ["Ca", "6c", 0, 0, 0.1415], ["Pt", "3b", 0, 0, 0.5], ["Pt", "6c", 0, 0, 0.3318], ["Pt", "18h", 0.1653, 0.8347, 0.2487]], "relaxed_in": "r²SCAN", "before_relaxation": {"source": "a calculated one from the Open Quantum Materials Database", "space_group": "R-3m", "cell": {"a": 5.445, "c": 26.561}, "sites": [["Sr", "3a", 0, 0, 0], ["Ca", "6c", 0, 0, 0.1413], ["Pt", "3b", 0, 0, 0.5], ["Pt", "6c", 0, 0, 0.3321], ["Pt", "18h", 0.1652, 0.8348, 0.2485]]}}, "notes_on_the_results": {"notes": ["The relaxed crystal is itself among the listed phases, one from OQMD.", "No lower state came from starting with parallel spins."]}, "run_times": {"relaxation_and_ground_state": ["The learned potential PET-MAD, first guess at the structure, which DFT may not use (12 atoms): 11 s on 4 vCPUs (AMD EPYC).", "Our DFT code, r²SCAN single point, 5 runs (12 atoms): from 11 s (49 k-points, spin-polarised) to 24 s (500 k-points) on 4 vCPUs (AMD EPYC), summing to 84 s.", "Our DFT code, r²SCAN relaxation (12 atoms, 196 k-points, 6 steps): 8 s on 16 vCPUs (AMD EPYC).", "Our DFT code, r²SCAN single point with band energies (12 atoms, 242 k-points, bands at 98 k-points): 15 s on 16 vCPUs (AMD EPYC).", "Our DFT code, r²SCAN single point with density of states (12 atoms, 108 k-points, 864-point k-mesh for the density of states): 9 s on 16 vCPUs (AMD EPYC).", "Our DFT code, r²SCAN+SOC single point with density of states (12 atoms, 108 k-points, 864-point k-mesh for the density of states): 33 s on 16 vCPUs (AMD EPYC).", "Together these used 24 vCPU-minutes."]}}